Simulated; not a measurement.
{"film": "amorphous Ga–Zn oxide (Ga:Zn = 1:1)", "defect": "an oxygen vacancy", "method": "Plane-wave PAW DFT in VASP 6.6.1, with the potentials In_d, Ga_d_GW, Zn, O and H, at 450 eV, in a periodic amorphous cell of about 72 metal atoms, made self-consistent at the one k-point (¼, ¼, ¼). Each run begins with a rough one in PBEsol, which in a charged cell gives a BRMIX warning, as it starts from neutral atoms. Every run is a single point at a structure that r²SCAN relaxed in our DFT code, in a cell that a learned potential had quenched. A defect's structure is a minimum from a search about one site. It needn't be the lowest there, nor its charge the stable one. The cell has one defect for about 100 O, and a uniform background cancels any charge. Its O are matched to the perfect film's by the least movement, which also names any vacant site, and a distance from the defect is from the nearest of that site and its H. r²SCAN and LAK are meta-GGAs, and HSE06 is a screened hybrid. A hyperfine coupling, as ESR or ENDOR sees it, is between the cell's one unpaired electron and a nucleus, with the atoms at rest, scalar relativity and no spin–orbit coupling. It has an isotropic (Fermi contact) part and a dipolar one, and its principal values include both. The core's polarisation is included for O, and left out for the metals. The nuclear g-factors are 5.586 for ¹H, −0.758 for ¹⁷O, 1.231 for ¹¹⁵In, 1.344 for ⁶⁹Ga and 0.350 for ⁶⁷Zn, from PySCF's table. An atom's spin is that within its own sphere, so the atoms' spins add up to less than one, and H's small sphere holds only about 37% of a neutral H atom's. The spread is the share of the atoms over which the spin lies, by the participation ratio of their spins' sizes. The pattern's standard deviation is that in field of all the ESR lines together, resolved splittings included, from the couplings of all the cell's In, Ga and H, taken as those isotopes, over all directions, at a g of 2 and in a much greater field. It isn't one line's width, and where one nucleus gives most of it, ESR may see separate lines. In, Ga and Zn count as bonded to O within 2.65, 2.35 and 2.5 Å, and to H within 2.45, 2.2 and 2.25, and H to O within 1.3.", "film's_making": "The film is modelled by 8 cubic, periodic and stoichiometric cells of 162 atoms, with no surface and no hydrogen of their own. A learned potential cooled each from a melt, at 10 K/ps from 1,900 to 700 K, at no pressure. r²SCAN relaxed the cells to zero pressure, though a cube keeps a shear stress of about 1 GPa, and aged them: it put a vacancy (neutral, and +2) or a proton at each O, or a hydride beside each metal atom, relaxed, undid that and relaxed again, and kept any form that was over 0.04 eV lower with no O–O or metal–metal bond. A wider search can still find lower ones. A sputtered or ALD film isn't made so, and its structure may differ.", "known_errors": "Such a form is almost never the stable one, and many sites have none. Of about 2,100, 99% lay over the mean of the two neighbouring charges in HSE06, and a neutral H atom by 1.7 to 3.2 eV. In eight small radicals in r²SCAN, each element's largest principal values were on average within 3% of those of PySCF with all electrons. In another, whose spin lies in a p orbital of O, r²SCAN's isotropic part there was 50% too large, and HSE06's 4%. At a Zn with spin in its d shell, the core's term that is left out can exceed the isotropic coupling. In six defects' cells in r²SCAN, four k-points moved the largest isotropic coupling by at most 3%, though in three the gap closed, so a larger cell, which wasn't tried, might not hold the electron so. LAK's and HSE06's values are at r²SCAN's structure, and would differ at their own. No second code has repeated a film.", "lab_check": "Against the largest principal values at ten nuclei, of interstitial Zn in ZnSe, H in CaF₂, muonium in MgO and the radicals ZnH, GaO and InO, HSE06's median miss was 5%, with eight within 30%, which passes our bars of 15% and three quarters. r²SCAN's was 5%, and LAK's 6%. But the only Ga and In among them, in GaO and InO, were 46 and 68% too small in HSE06, 30 and 44% in r²SCAN, and 10 and 12% in LAK. We found no measured coupling of a vacancy, or in a film.", "series": "Hyperfine couplings: oxygen vacancies in amorphous Ga–Zn oxide (Ga:Zn = 1:1)", "cell": {"name": "cell 8, site 152", "atoms_with_no_defect": "Ga36 Zn36 O90", "side_Å": 12.65, "film's_density_g/cm³": 5.17}, "charge": "+1", "metals_about_the_vacant_site_in_the_perfect_film": "Ga2Zn", "atoms_within_4_Å_of_the_defect_or_described_below,_by_their_numbers_in_this_cell,_xyz_in_Å": "the vacant site: 0.00 0.00 0.00; Ga 28: -1.28 0.54 0.71; O 103: -0.83 0.74 -1.12; Ga 19: 0.58 -0.39 -1.86; Zn 66: 1.04 0.55 2.07; O 125: 1.55 -1.73 -1.22; O 148: 2.47 0.73 0.83; O 119: -2.79 -0.40 0.79; O 82: 1.67 1.12 -2.27; O 115: -1.65 2.24 1.31; Zn 52: 2.36 1.96 -0.61; O 124: -0.88 -2.94 -0.83; Zn 63: -2.18 0.00 -2.39; O 126: 0.68 3.16 -0.40; Zn 68: -0.06 2.48 -2.13; O 94: -0.63 -0.93 -3.12; Ga 17: 0.82 -3.24 -0.19; O 80: 1.61 -2.72 1.41; Ga 12: -0.13 3.28 1.31; O 99: 0.87 2.50 2.63; O 77: 0.98 -0.70 3.57; Ga 31: -3.49 -1.84 -0.17; Ga 15: 4.19 0.45 1.35; Ga 33: -3.26 3.13 1.83", "electrons": "one more than O²⁻, OH⁻, H⁻ and H₂ need", "spin's_spread": {"r²SCAN": 0.041, "LAK": 0.042, "HSE06": 0.036}, "atom_with_the_most_spin_in_its_sphere": {"r²SCAN": "Ga 28", "LAK": "Ga 28", "HSE06": "Ga 28"}, "nuclei,_which_are_any_H_and_the_atoms_with_the_most_spin_or_contact_density": [{"nucleus": "⁶⁹Ga of atom 28", "neighbours": "O at 1.78, 1.84 and 1.90 Å; nearest metal Zn at 2.68 Å", "from_the_defect_Å": 1.56, "in_the_perfect_film": "O at 1.80, 1.83, 1.84 and 1.84 Å; nearest metal Zn at 2.91 Å", "moved_from_there_Å": 0.69, "spin_in_s,_p_and_d": {"r²SCAN": "0.088 0.115 0.010", "LAK": "0.091 0.113 0.009", "HSE06": "0.095 0.122 0.012"}, "isotropic_coupling_MHz": {"r²SCAN": 1680, "LAK": 1737, "HSE06": 1781}, "principal_values_MHz": {"r²SCAN": [1603, 1604, 1831], "LAK": [1657, 1658, 1897], "HSE06": [1700, 1702, 1942]}}, {"nucleus": "⁶⁷Zn of atom 66", "neighbours": "O at 1.90, 1.95 and 2.04 Å; nearest metal Ga at 2.68 Å", "from_the_defect_Å": 2.38, "in_the_perfect_film": "O at 1.90, 1.94, 2.06 and 2.10 Å; nearest metal Ga at 2.81 Å", "moved_from_there_Å": 1.21, "spin_in_s,_p_and_d": {"r²SCAN": "0.031 0.052 0.022", "LAK": "0.031 0.053 0.021", "HSE06": "0.035 0.055 0.019"}, "isotropic_coupling_MHz": {"r²SCAN": 137, "LAK": 130, "HSE06": 145}, "principal_values_MHz": {"r²SCAN": [123, 127, 161], "LAK": [116, 120, 154], "HSE06": [132, 135, 169]}}, {"nucleus": "¹⁷O of atom 115", "neighbours_(and_how_many_O_each_metal_has)": "Ga at 1.84 Å (3 O), Ga at 1.84 Å (4 O), Ga at 1.92 Å (5 O)", "from_the_defect_Å": 3.07, "in_the_perfect_film": "Ga at 1.83 Å (4 O), Ga at 1.84 Å (4 O), Ga at 1.92 Å (5 O)", "moved_from_there_Å": 0.21, "spin_in_s,_p_and_d": {"r²SCAN": "0.005 0.059 0.000", "LAK": "0.005 0.059 0.000", "HSE06": "0.006 0.057 0.000"}, "isotropic_coupling_MHz": {"r²SCAN": -45.8, "LAK": -49.2, "HSE06": -47.1}, "principal_values_MHz": {"r²SCAN": [-33.2, -33.9, -70.3], "LAK": [-37.3, -37.8, -72.5], "HSE06": [-34.7, -35.5, -71.3]}}, {"nucleus": "¹⁷O of atom 103", "neighbours_(and_how_many_O_each_metal_has)": "Ga at 1.90 Å (3 O), Ga at 1.95 Å (4 O), Zn at 1.99 Å (4 O), Zn at 2.15 Å (4 O)", "from_the_defect_Å": 1.58, "in_the_perfect_film": "Ga at 1.84 Å (4 O), Zn at 1.90 Å (4 O), Zn at 1.94 Å (4 O)", "moved_from_there_Å": 1.43, "spin_in_s,_p_and_d": {"r²SCAN": "0.005 0.049 0.000", "LAK": "0.005 0.052 0.000", "HSE06": "0.006 0.048 0.000"}, "isotropic_coupling_MHz": {"r²SCAN": -47.8, "LAK": -49.6, "HSE06": -47.9}, "principal_values_MHz": {"r²SCAN": [-37.7, -37.9, -67.8], "LAK": [-39.7, -40.0, -69.0], "HSE06": [-37.7, -38.2, -67.6]}}, {"nucleus": "⁶⁹Ga of atom 33", "neighbours": "O at 1.81, 1.88, 1.92, 2.04 and 2.08 Å; nearest metal Ga at 2.88 Å", "from_the_defect_Å": 4.88, "in_the_perfect_film": "O at 1.81, 1.87, 1.92, 1.98 and 2.15 Å; nearest metal Ga at 2.89 Å", "moved_from_there_Å": 0.09, "spin_in_s,_p_and_d": {"r²SCAN": "0.002 0.003 0.002", "LAK": "0.002 0.003 0.002", "HSE06": "0.002 0.003 0.002"}, "isotropic_coupling_MHz": {"r²SCAN": 36.3, "LAK": 35.0, "HSE06": 35.2}, "principal_values_MHz": {"r²SCAN": [33.0, 33.6, 42.1], "LAK": [31.8, 32.3, 41.0], "HSE06": [32.0, 32.5, 41.0]}}, {"nucleus": "⁶⁹Ga of atom 15", "neighbours": "O at 1.82, 1.82, 1.86 and 1.91 Å; nearest metal Zn at 3.08 Å", "from_the_defect_Å": 4.43, "in_the_perfect_film": "O at 1.80, 1.82, 1.85 and 1.91 Å; nearest metal Ga at 3.05 Å", "moved_from_there_Å": 0.1, "spin_in_s,_p_and_d": {"r²SCAN": "0.002 0.003 0.001", "LAK": "0.002 0.003 0.001", "HSE06": "0.002 0.003 0.001"}, "isotropic_coupling_MHz": {"r²SCAN": 39.7, "LAK": 38.5, "HSE06": 34.3}, "principal_values_MHz": {"r²SCAN": [37.0, 37.5, 44.5], "LAK": [35.7, 36.1, 43.5], "HSE06": [31.9, 32.3, 38.6]}}], "ESR_pattern's_standard_deviation_mT": {"whole": {"r²SCAN": 67.3, "LAK": 69.6, "HSE06": 71.3}, "without_the_nucleus_that_adds_most": {"r²SCAN": 2.4, "LAK": 2.4, "HSE06": 2.2}}, "run_times": ["r²SCAN single point with spin, and hyperfine couplings, in VASP (161 atoms): 1,562 s on 16 vCPUs (AMD EPYC).", "LAK single point with spin, and hyperfine couplings, in VASP (161 atoms): 1,199 s on 16 vCPUs (Intel Xeon).", "HSE06 single point with spin, and hyperfine couplings, in VASP (161 atoms): 3,122 s on 32 vCPUs (Intel Xeon)."]}